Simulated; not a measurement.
{"material": "TiFe₂Ga on 4H-SiC(0001)", "family": "contacts to silicon carbide", "design": {"semiconductor": "4H-SiC", "face": "(0001)", "contact": "TiFe2Ga"}, "method": "Our DFT code. The contact is strained by up to 7% to fit the semiconductor's face, in up to eight orientations. For each, the learned potential PET-MAD searches where the two crystals end and how their outer atoms lie. Cells are ranked by its interface energy plus its energy for straining 1 nm of the contact. The lowest four, of those within 0.4 J/m² of the lowest, are relaxed in r²SCAN with PAW at 480 eV. Each alternates semiconductor and contact, with no vacuum and two interfaces, which are searched separately. Unless the face is polar, its barrier is the mean of the two. The electrostatic potential in the semiconductor's middle places the bulk's HSE06 band edges against r²SCAN's Fermi level, and the result is the mean over the cells. A cell's k-mesh is shifted to leave out the zone's centre and its other high-symmetry points, so that r²SCAN's narrow gap holds the Fermi level back less. VASP supplied the edges' small steps from the k-mesh to the true extrema, and the valence edge's rise by spin–orbit coupling.", "check_against_measurements": {"summary": "This method failed its comparison with measurements on such contacts. Against 8 published barriers of cleanly laid or reacted contacts on bare 6H-SiC, it was 0.39 eV off (root mean square), and 0.18 eV too high on average. Seven more, on oxygen-covered 3C-SiC, were 0.71 eV too low. Over all 15, the difference between two contacts was 0.51 eV off, which is worse than the 0.41 eV of predicting none, and had the right sign in only 12 of 23 pairs that differ by 0.2 eV or more. Most compounds, and interface energies, are unchecked. The calculated gaps are 0.11 to 0.14 eV under the measured ones in Hara's thesis (Kyoto University). So these values are this method's, and aren't known to be a real contact's.", "properties": {}}, "no_result": "1 of its 1 cells gave no result, as their electrons didn't reach self-consistency, their distances or energies were impossible, or their runs were lost.", "run_times": ["structure search with the learned potential PET-MAD (168 atoms): 853 s on 16 vCPUs (AMD EPYC)."]}